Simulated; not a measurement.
{"formula": "Gd(OH)2I", "space_group": "P2_1/m", "property": "magnetic ground state among collinear orders", "method": {"name": "r²SCAN+rVV10", "program": "dft", "known_error": "On compounds whose moments are Gd's in our tests, it told rightly whether a magnet has a net moment or is an antiferromagnet in 74 of 88, and gave a net moment to 14 of the 68 antiferromagnets. Its competing phases and elements may have used any of our builds. Put on one zero, their energies agreed within 0.13 meV per atom in nine of ten, but about one magnetic run in fifty ended in another state."}, "notes": ["The moments are spins alone, and a site's is that within a sphere whose radius is about 0.4 of its atom's shortest bond.", "The values with spin–orbit coupling rest on a further run, with no atom moved and the spins started along c. All the others leave it out.", "The gap in r²SCAN+rVV10 is typically 20 to 30% too narrow, by our tests.", "With spin–orbit coupling a gap in r²SCAN+rVV10 is usually too narrow, so it needn't be nearer the real one than the gap without."], "caution": "Some of these results are doubtful; see the notes after them.", "structure": {"cell": {"a": 6.342, "b": 3.86, "c": 7.448, "beta": 109.44}, "sites": [["Gd", "2e", 0.2081, 0.25, 0.3997], ["O", "2e", 0.0555, 0.25, 0.6468], ["O", "2e", 0.6071, 0.25, 0.4314], ["H", "2e", 0.1591, 0.25, 0.7764], ["H", "2e", 0.612, 0.25, 0.3028], ["I", "2e", 0.7198, 0.25, 0.9248]], "relaxed_in": "r²SCAN+rVV10", "starting_structure": "a calculated one, made by putting other elements into a structure from the Materials Project or the Crystallography Open Database and relaxing it with the learned potential PET-OMat"}, "values": {"magnetic_order": "antiferromagnetic", "kind_of_order_is_decided_in_this_method": true, "net_moment_μB_per_formula_unit": 0.0, "site_moments_μB": {"Gd": [6.89, -6.89]}, "with_spin_orbit": {"sizes_of_spin_moments_μB": {"Gd": 6.86}}, "without_it_on_the_same_k_points": {"sizes_of_spin_moments_μB": {"Gd": 6.89}}, "list_of_orders": [{"order": "the ground state's order (spins opposed in all of the Gd–Gd pairs at 3.86 Å, half at 3.94 Å, none at 6.34 Å and all at 7.45 Å)", "energy_meV_per_magnetic_atom": -0.6}, {"order": "spins opposed in all of the Gd–Gd pairs at 3.86 Å, half at 3.94 Å, none at 6.34 Å and none at 7.45 Å", "energy_meV_per_magnetic_atom": -0.6}, {"order": "spins opposed in all of the Gd–Gd pairs at 3.86 Å, half at 3.94 Å, all at 6.34 Å and all at 7.45 Å", "energy_meV_per_magnetic_atom": -0.6}, {"order": "spins opposed in all of the Gd–Gd pairs at 3.86 Å, half at 3.94 Å, all at 6.34 Å and none at 7.45 Å", "energy_meV_per_magnetic_atom": -0.5}, {"order": "parallel spins", "energy_meV_per_magnetic_atom": 0}]}, "ground_state": {"method": "r²SCAN+rVV10", "program": "dft", "energy_above_hull_meV_per_atom": 0}, "notes_on_the_results": {"notes": ["By their coarse meshes of k-points, the list's energies can be several meV off.", "The lowest orders that were compared lie within 1 meV per magnetic atom of each other, so in this method the crystal would order only below about 10 K, if at all, unless other pairs of spins couple more strongly.", "Spins are opposed in all of the Gd–Gd pairs at 3.86 Å and in half at 3.94 Å. The spins form (011) layers 1.0 to 2.4 Å apart, two up and two down.", "This is the lowest state found from 12 collinear starts. The list's distances and energies, per Gd, are from rougher runs with fewer k-points, on the structure relaxed from parallel spins. With the full k-points, and relaxed only where that promised a gain, this state lies 0.5 meV per Gd below parallel spins. Relaxing this order promised next to no gain, so its structure is the one to which the parallel start relaxed. The list leaves out further states, from −0.3 up."]}}